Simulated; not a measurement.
{"formula": "YScZn4", "space_group": "F-43m", "property": "electric field gradients and quadrupole couplings", "method": {"name": "r²SCAN", "program": "dft", "known_error": "In our tests on 74 crystals, 83 quadrupole couplings of various elements lay typically 10% from the measured ones, and within 25% four times in five, though small ones can be far off."}, "notes": ["The gradients are for atoms at rest. Vzz is the tensor's principal value of largest size. A coupling is the size of eQVzz/h, for the isotope's tabulated quadrupole moment Q (Stone, IAEA, INDC(NDS)-0833, 2021)."], "values": {"sites": {"Y": {"Vzz_1e21_V_per_m2": 0.0}, "Sc": {"Vzz_1e21_V_per_m2": 0.0}, "Zn": {"Vzz_1e21_V_per_m2": 2.69, "asymmetry": 0.0, "Vzz_axis": "along ⟨111⟩", "isotope": "67Zn", "quadrupole_coupling_size_MHz": 7.95, "highest_NQR_line_MHz": 2.38}}}, "structure": {"cell": {"a": 7.516}, "sites": [["Y", "4a", 0, 0, 0], ["Sc", "4c", 0.25, 0.25, 0.25], ["Zn", "16e", 0.6246, 0.6246, 0.6246]], "relaxed_in": "r²SCAN", "starting_structure": "a calculated one from the Alexandria database"}, "ground_state": {"method": "r²SCAN", "program": "dft", "energy_above_hull_meV_per_atom": 62, "magnetic_order": "none"}, "notes_on_the_results": {"notes": ["Among the atoms of Zn, Vzz lies along 4 different directions.", "The remaining notes are on the crystal's structure and ground state.", "The crystal lies 62 meV per atom above another structure of this formula, one built by analogy with a form of YMgZn₄, in space group P6/mmm."]}, "run_times": {"this_property": ["r²SCAN single point with electric field gradients, 2 runs (6 atoms): 20 s (12×12×12 k-mesh) and 34 s (16×16×16 k-mesh) on 4 vCPUs (Intel Xeon)."]}}